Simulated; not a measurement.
{"formula": "CrCo7", "space_group": "P-6m2", "property": "magnetocrystalline anisotropy and orbital moments", "method": {"name": "r²SCAN with spin–orbit coupling, in the projected form, by second variation, summed by tetrahedra, without the spins' canting", "program": "dft", "known_error": "On 20 ferromagnetic metals in our tests, given their measured structures and orders, it had the measured easy direction for 16 and the anisotropy constant within a factor of two for 10, but another order can reverse its sign. r²SCAN has no unique form for spins that can tilt. On 60 random magnets with small cells, in the DFT code but with smearing, older PAW data and coarser k-meshes, the spin–orbit part in its multicollinear form, which we trust less, differed from the projected form's by a median of 21%, and had the other sign for 6."}, "notes": ["The anisotropy is for 0 K, and includes the dipolar energy. We haven't tested the orbital moments against measurements.", "The remaining notes are on the crystal's structure and ground state.", "r²SCAN puts the magnetic metals Cr, Fe and Co too low in energy beside many of their compounds, so one that has been made can seem unstable, most of all where that element is among its competing phases.", "r²SCAN can give a metal moments that are too large, or that the real one lacks, and can choose the wrong order."], "caution": "Some of these results are doubtful; see the notes after them.", "structure": {"cell": {"a": 5.002, "c": 4.01}, "sites": [["Cr", "1a", 0, 0, 0], ["Co", "1d", "1/3", "2/3", 0.5], ["Co", "3j", 0.5003, 0.4997, 0], ["Co", "3k", 0.8298, 0.1702, 0.5]], "relaxed_in": "r²SCAN", "starting_structure": "a calculated one from the Alexandria database"}, "values": {"anisotropy_constant_MJ_per_m3": -0.27, "anisotropy_energy_meV_per_magnetic_atom": -0.018, "easy_plane_at_right_angles_to": "c", "direction_is_clear_of_the_k_point_error": false, "spin_magnetisation_T": 1.09, "orbital_moments_μB": {"spins along c": {"Cr": -0.005, "Co1": 0.089, "Co2": 0.077, "Co3": 0.076}, "spins along a": {"Cr": -0.002, "Co1": 0.085, "Co2": 0.074, "Co3": 0.075}}}, "ground_state": {"method": "r²SCAN", "program": "dft", "energy_above_hull_meV_per_atom": 108, "magnetic_order": "ferrimagnetic"}, "notes_on_the_results": {"notes": ["In the calculated order, spins are parallel out to 2.47 Å, and opposed in all of the Co3–Cr pairs at 2.49 Å and in none of the Co1–Co3 pairs at 2.50 Å. An element's sites are numbered as they come in the structure. The real crystal's pattern can be another.", "Spin–orbit coupling is added to the collinear state by second variation. In r²SCAN the spin moments within atomic spheres are Cr −2.84, Co1 1.92, Co2 1.69, Co3 1.71 μB. The magnetic atoms are taken to be those of Cr, Co1, Co2 and Co3.", "The spins come out lying in the plane at right angles to c. Along c they cost 0.0180 meV per magnetic atom more, so K = −0.266 MJ/m³, to within about 0.165 from the k-points and how they are summed. K is too near its error, so which direction is easier isn't settled.", "In meV per magnetic atom, the energy along a less that along c is made of +0.0011 from spin–orbit coupling in second variation with smearing, −0.0224 from removing the smearing and +0.0032 from the dipolar fields between the atoms (without a sample's shape). Half the change in each element's spin–orbit energy is Cr −0.0008, Co +0.0022. That splits what two elements cause together equally between them, and would add up to the first part if second order were exact. The shares leave out what removing the smearing adds, so they are at best a rough guide to which element causes the anisotropy.", "Orbital moments are means over a site's atoms, projected on orthogonalised (Löwdin) atomic orbitals, in second variation, and positive where parallel to the atom's spin.", "The anisotropy field 2|K|/M would be 0.61 T, but no field, magnetic hardness or energy product is given as a value, since K's sign isn't settled.", "The dipolar part is summed over the spin density of the run without spin–orbit coupling. It leaves out each atom's field on itself, taking an atom to be all the points that lie nearest to it.", "In its projected form, r²SCAN sees the spin density only along the direction that is being tested, so a tilt of the spins away from that direction has no exchange field. Symmetry lets the spins cant when they lie along some of these directions. The projected form leaves out the energy of that canting, which can exceed the whole anisotropy, and reverse its sign.", "The finest k-mesh has 15,552 points. The directions' energies are summed on it by tetrahedra, which have no smearing but converge more slowly with the k-mesh. The density, the spin and orbital moments and the elements' shares have a Gaussian smearing of 0.1 eV. The PAW data and the cutoff, of 561 eV, are the defaults of the DFT code."]}, "run_times": {"this_property": ["r²SCAN single point (8 atoms, 576 k-points, spin-polarised): 24 s on 4 vCPUs (Intel Xeon).", "NumPy and SciPy, dipolar sum over the spin density: 4 s on 4 vCPUs (Intel Xeon).", "r²SCAN single point with force-theorem magnetic anisotropy, continued from the converged state, 2 runs (8 atoms, 576 k-points, spin-polarised): 3.5 min (4,608-point k-mesh for the non-self-consistent bands) and 7.4 min (15,552-point k-mesh for the non-self-consistent bands) on 4 vCPUs (Intel Xeon).", "Together these used 45 vCPU-minutes."]}}